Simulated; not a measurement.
{"formula": "MoN2", "space_group": "P6_3/mmc", "property": "electric field gradients and quadrupole couplings", "method": {"name": "r²SCAN", "program": "dft", "known_error": "In our tests on 74 crystals, 83 quadrupole couplings of various elements lay typically 10% from the measured ones, and within 25% four times in five, though small ones can be far off."}, "notes": ["The gradients are for atoms at rest. Vzz is the tensor's principal value of largest size. A coupling is the size of eQVzz/h, for the isotope's tabulated quadrupole moment Q (Stone, IAEA, INDC(NDS)-0833, 2021).", "The remaining notes are on the crystal's structure and ground state.", "The gap in r²SCAN is typically 20 to 30% too narrow, by our tests."], "values": {"sites": {"Mo": {"Vzz_1e21_V_per_m2": -9.52, "asymmetry": 0.0, "isotope": "95Mo", "quadrupole_coupling_size_MHz": 5.07, "highest_NQR_line_MHz": 1.52}, "N": {"Vzz_1e21_V_per_m2": 6.72, "asymmetry": 0.0, "Vzz_axis": "along c (towards a neighbouring N)", "isotope": "14N", "quadrupole_coupling_size_MHz": 3.32, "highest_NQR_line_MHz": 2.49}}}, "structure": {"cell": {"a": 2.912, "c": 7.715}, "sites": [["Mo", "2c", "1/3", "2/3", 0.25], ["N", "4e", 0, 0, 0.0893]], "relaxed_in": "r²SCAN", "starting_structure": "a calculated one from the Open Quantum Materials Database"}, "ground_state": {"method": "r²SCAN", "program": "dft", "energy_above_hull_meV_per_atom": 32, "magnetic_order": "none"}, "notes_on_the_results": {"notes": ["By Löwdin's projections, N's p orbital along the axis of Vzz holds 1.10 electrons, and the two across it 1.42 each on average. These counts move charge from anions to cations, so they compare only between sites with like neighbours, and to about 0.03 electron. In our tests such counts followed large changes of a gradient, but not always those of about 10%."]}, "run_times": {"this_property": ["r²SCAN single point with electric field gradients (6 atoms, 845 k-points): 3 s on 4 vCPUs (AMD EPYC).", "r²SCAN single point (6 atoms, 845 k-points): 3 s on 4 vCPUs (AMD EPYC).", "Together these used 24 vCPU-seconds."]}}